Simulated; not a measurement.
{"formula": "SrAg4In4", "space_group": "I4/m", "property": "orbital make-up of the electronic states", "method": {"name": "r²SCAN, with Löwdin's projections of the states", "program": "our DFT code", "known_error": "In our tests on 61 crystals, our DFT code and VASP agreed within 0.05 eV on a centre and 1 point on a share nine times in ten, but another choice of orbitals often changes a share by 10 to 60% of itself, and typically moves a centre by 0.1 eV, or by 0.3 for an early metal's d and 0.7 for a metal's p."}, "notes": ["Our DFT code projects the states on free atoms' orbitals, made orthogonal by Löwdin's method, and our own script averages over energy, so counts and shares are approximate.", "A shell's centre is the mean energy of the middle 80% of its filled states, over all its element's atoms, and its marks are the means around their 10% and 90% points. Its count includes its share of the bonds, so a formally empty shell has one too.", "Energies are from the Fermi level, and states are counted down to −12 eV, or −17 for In 5s and In 5p. A shell may have gaps between its marks, so its centre is a mean and needn't be a level. Weight in a distant band can pull a mark far out, and the centre too.", "Densities of states are of both spins, and are converged to about 5%, except beside narrow peaks and in dips. Those at the Fermi level are averaged over about 0.1 eV, so beside a steep edge they take in its tail.", "The rest of the states lies in shells that aren't named, such as most elements' outer s, or in no orbital, as between the atoms. Most metals' empty p shells aren't projected on, so their neighbours' counts and shares take in part of that weight.", "The empty d shell of Sr is projected on for the shares, and not for the counts.", "The d shell of Sr is wide enough to take in part of the neighbours' states, so its weight at the Fermi level can be too high.", "These states are calculated without spin–orbit coupling, which would split In 5p."], "values": {"filled_shells": {"Ag 4d": {"electrons_per_atom": 9.8, "centre_eV": -5.01, "lower_mark_eV": -5.7, "upper_mark_eV": -4.3}, "In 5s": {"electrons_per_atom": 1.4, "centre_eV": -5.08, "lower_mark_eV": -8.3, "upper_mark_eV": -1.1}, "In 5p": {"electrons_per_atom": 2.2, "centre_eV": -2.87, "lower_mark_eV": -6.8, "upper_mark_eV": -0.5}}, "states_at_the_fermi_level_per_eV_per_atom": 0.31, "mean_states_per_eV_per_atom_in_ranges_from_the_fermi_level": {"−1.5 to 0 eV": 0.39, "−0.3 to 0 eV": 0.34, "0 to 0.3 eV": 0.31, "0 to 1.5 eV": 0.33}, "shares_at_the_fermi_level_percent": {"In 5p": 50, "Sr 4d": 17, "In 5s": 13, "Ag 4d": 5, "the rest": 16}, "states_at_the_fermi_level_per_eV_per_atom_of_its_element": {"Sr 4d": 0.48, "Ag 4d": 0.036, "In 5s": 0.09, "In 5p": 0.35}}, "structure": {"cell": {"a": 9.331, "c": 4.952}, "sites": [["Sr", "2a", 0, 0, 0], ["Ag", "8h", 0.2973, 0.3956, 0], ["In", "8h", 0.1037, 0.6311, 0]], "relaxed_in": "r²SCAN", "starting_structure": "a calculated one from the Alexandria database"}, "ground_state": {"method": "r²SCAN", "program": "our DFT code", "energy_above_hull_meV_per_atom": 123, "magnetic_order": "none"}, "notes_on_the_results": {"notes": ["Within 1.5 eV of the Fermi level the density of states, per eV and atom and averaged over about 0.1 eV, is highest (0.59) at +1.45 eV. Within 1.5 eV of the Fermi level it is lowest (0.24) at +0.70 eV."]}, "run_times": {"this_property": ["Our DFT code, r²SCAN single point with density of states, 2 runs (9 atoms, 8×8×8 k-mesh, 15×15×15 k-mesh for the density of states): 71 to 80 s each on 16 vCPUs (Intel Xeon).", "Of these, the runs added for the analysis of the shells (methods run: r²SCAN) used 21 vCPU-minutes.", "Of these, the runs added for the analysis of the Fermi level (methods run: r²SCAN) used 19 vCPU-minutes.", "A calculation may also rest on runs that weren't added for it."]}}